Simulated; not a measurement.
{"formula": "Ni6Zn2N", "space_group": "P4/mmm", "property": "relaxed structure and formation energy", "method": {"name": "r²SCAN", "program": "dft", "known_error": "On magnetic metals in our tests, it missed measured formation enthalpies by 0.08 eV per atom and volumes by 2% on average. Its competing phases and elements may have used any of our builds. Put on one zero, their energies agreed within 0.13 meV per atom in nine of ten, but about one magnetic run in fifty ended in another state."}, "notes": ["A learned potential took the relaxation's first steps, and DFT finished it. No distortion of lower symmetry was looked for, except any that an order of spins or orbitals brings, so the crystal may be unstable against one.", "The hull is built from a list of measured and predicted phases of these elements, in the same method. Most of those were relaxed by a learned potential and then loosely by DFT, which in a few left the potential's cell as it was.", "In our tests the cohesive energies of 22 transition metals missed by 0.4 eV per atom on average, and a compound carries its elements' errors in proportion.", "The states at the Fermi level are averaged over about 0.1 eV.", "A label such as Ni1 counts that element's sites, in the structure's order."], "caution": "Some of these results are doubtful; see the notes after them.", "structure": {"cell": {"a": 3.682, "c": 7.064}, "sites": [["Ni", "2e", 0, 0.5, 0.5], ["Ni", "2f", 0, 0.5, 0], ["Ni", "2g", 0, 0, 0.2635], ["Zn", "2h", 0.5, 0.5, 0.2631], ["N", "1a", 0, 0, 0]], "relaxed_in": "r²SCAN", "before_relaxation": {"source": "a calculated one, made by putting other elements into a structure from the Materials Project or the Crystallography Open Database and relaxing it with the learned potential PET-OMat", "space_group": "P4/mmm", "cell": {"a": 3.735, "c": 7.037}, "sites": [["Ni", "2e", 0, 0.5, 0.5], ["Ni", "2f", 0, 0.5, 0], ["Ni", "2g", 0, 0, 0.2655], ["Zn", "2h", 0.5, 0.5, 0.2631], ["N", "1a", 0, 0, 0]]}}, "values": {"formation_energy_eV_per_atom": -0.14, "energy_above_hull_meV_per_atom": 39, "cohesive_energy_eV_per_atom": 4.1, "band_gap_eV": 0.0, "states_at_fermi_level_per_eV_per_atom": 0.52, "unenhanced_sommerfeld_coefficient_mJ_per_K2_per_mol_of_atoms": 1.23, "density_g_per_cm3": 8.62, "volume_Å3_per_atom": 10.64, "magnetic_order": "ferromagnetic", "kind_of_order_is_decided_in_this_method": false, "net_moment_μB_per_formula_unit": 1.29, "dimensions_of_bonding": 3, "is_polar": false, "nearest_neighbours_Å": {"Ni–N": 1.84, "Ni–Ni": 2.49, "Ni–Zn": 2.49}, "neighbours": {"Ni1": "8 Ni (4 at 2.49 and 4 at 2.60 Å) and 4 Zn at 2.49 Å [cuboctahedron]", "Ni2": "2 N at 1.84 Å (180° apart), 8 Ni (4 at 2.60 and 4 at 2.62 Å) and 4 Zn at 2.62 Å", "Ni3": "1 N at 1.86 Å, 8 Ni (4 at 2.49 and 4 at 2.62 Å) and 4 Zn at 2.60 Å", "Zn": "12 Ni (4 at 2.49, 4 at 2.60 and 4 at 2.62 Å) [cuboctahedron]", "N": "6 Ni (4 at 1.84 and 2 at 1.86 Å) [NNi₆ octahedron]"}, "shortest_distances_of_other_pairs_Å": {"Zn–Zn": 3.35}, "lowest_mixture_of_other_formulas": [{"formula": "Ni3ZnN", "space_group": "Pm-3m", "share_of_atoms": 0.556, "formation_energy_eV_per_atom": -0.171, "structure_is_from": "the Materials Project"}, {"formula": "NiZn", "space_group": "P4/mmm", "share_of_atoms": 0.222, "formation_energy_eV_per_atom": -0.254, "structure_is_from": "the Materials Project"}, {"formula": "Ni", "share_of_atoms": 0.222}], "energy_above_that_mixture_meV_per_atom": 12}, "notes_on_the_results": {"notes": ["The formation energy is relative to ferromagnetic fcc Ni, hcp Zn and N₂ molecules.", "The crystal lies 39 meV per atom above another structure of this formula, one from Alexandria in space group Fm-3m. That structure has a formation energy of −0.179 eV per atom and 10.5 Å³ per atom, and is listed with 9 atoms in its primitive cell. On its own mesh of k-points, that structure's gap is zero in r²SCAN.", "The magnetic order is undecided, since the lowest states are too close to rank with confidence. DFT often gives a metal weak moments that the real one lacks, so this one's may not be real."]}, "run_times": {"relaxation_and_ground_state": ["The learned potential PET-OMat, first guess at the structure, which DFT may not use (9 atoms): 8 s on 4 vCPUs (AMD EPYC).", "r²SCAN single point, 11 runs: from 8 s (9 atoms, 384 k-points, light settings) to 39 s (18 atoms, 196 k-points, spin-polarised, light settings) on 4 vCPUs (AMD EPYC), summing to 3.4 min.", "r²SCAN single point, 3 runs (18 atoms, spin-polarised): from 28 s to 42 s (both of those: 192 k-points, light settings) on 16 vCPUs (AMD EPYC), summing to 1.7 min.", "r²SCAN relaxation (9 atoms, 384 k-points, spin-polarised, 5 steps): 11 s on 16 vCPUs (AMD EPYC).", "r²SCAN single point, 2 runs (spin-polarised, light settings): 2.4 min (18 atoms, 196 k-points) and 4.9 min (9 atoms, 384 k-points) on 4 vCPUs (AMD EPYC).", "r²SCAN single point, 4 runs (18 atoms, spin-polarised, light settings): from 33 s (200 k-points) to 1.9 min (192 k-points) on 16 vCPUs (AMD EPYC), summing to 5.2 min.", "r²SCAN single point with band energies (9 atoms, 968 k-points, bands at 234 k-points, spin-polarised): 16 s on 16 vCPUs (AMD EPYC).", "Together these used 2.7 vCPU-hours."]}}